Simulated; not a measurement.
{"material": "amorphous SiO₂/largely crystalline HfO₂ with an oxide layer of 75% Ta and 25% B", "family": "dipole layers between amorphous silica and largely crystalline hafnia", "design": {"dopant": "Ta", "codopant": "B", "share": 25}, "added_cations_1e14_per_cm2": {"B": 1.81, "Ta": 5.44}, "method": "Learned potentials made this structure. NEP89 quenched the two films, and PET-MAD relaxed them, and then, with every mass set to 25 u, melted the middle of the stack at 5000 K, held it at 3200 K for 4.5 ps, cooled it to 1400 K in 9 ps and then to 100 K, and relaxed it. r²SCAN at 500 eV (PAW, Γ point, dipole correction) then relaxed it for up to 12 steps, towards 0.12 eV/Å. Atoms tagged 0 stayed where the potentials put them, and those tagged 2 moved as one body. The undoped stacks' and crystalline oxides' values were calculated beforehand in the DFT code, with the same PAW files. A threshold shift is the vacuum step of a blank, which is the same stack with a layer of HfO₂, less this stack's.", "check_against_measurements": "This method missed its check: for six elements, differences between mean shifts were 0.32 V off, where 0.25 was allowed and predicting no change gives 0.44. That supports a large change's direction, and not its size. The other quantities are unchecked.", "limits": "There is no silicon channel, gate metal or fixed charge, and the layer was put at the interface by hand. The potentials have no explicit long-range electrostatics. PET-MAD's energies favour large dipoles more than r²SCAN's do, so it probably exaggerates differences between layers. The slab's free faces can set its gap. The melt's height is fixed by an assumed volume for each oxide, which the added thickness mostly repeats.", "note": "This is one small glass. Its step scatters from glass to glass by 0.6 to 1.2 V, depending on the layer, so only the mean of many is a prediction. A state's shares are as the DFT code divides it among the atoms, and another division would give other shares.", "zero_of_the_shifts": "The blank only adds HfO₂ to HfO₂, which should shift nothing, yet its vacuum step lies 0.26 ± 0.05 V from that of the stack with no layer, for an unknown cause. So the zero of these shifts is unsure by about that much, and those from the blank were mostly more negative than the measured ones. This layer's mean shift is negative from the blank and positive from the stack with no layer, so the calculation doesn't show which way it moves a threshold.", "threshold_shift_of_all_cells_V": {"mean": -0.189, "standard_error": 0.071, "cells": 127, "mean_from_the_stack_with_no_layer": 0.075}, "r2SCAN": {"vacuum_step_hafnia_less_silica_eV": -1.2, "slab_gap_eV": 3.679, "highest_filled_state_shares": {"O": 0.95, "Si": 0.0, "Hf": 0.04, "Ta": 0.0, "B": 0.0}, "lowest_empty_state_shares": {"O": 0.34, "Si": 0.01, "Hf": 0.01, "Ta": 0.63, "B": 0.0}, "threshold_shift_V": -0.658, "largest_force_left_eV_per_angstrom": 0.105, "dopants": {"B": {"effective_coordination_number": 2.95, "oxygen_bond_angstrom": 1.371, "share_of_its_oxygens_on_Si": 0.33, "share_of_its_oxygens_on_Hf": 0.33}, "Ta": {"effective_coordination_number": 4.89, "oxygen_bond_angstrom": 1.925, "share_of_its_oxygens_on_Si": 0.35, "share_of_its_oxygens_on_Hf": 0.42}}, "Si_O_Si_bridges": 41, "oxygens_on_one_Si": 14, "O_O_bonds": 0}, "structure_from_the_learned_potentials": {"cell_angstrom": [10.5, 10.5, 30.0], "elements": "O O Si O Si O O O O O Si Si O O O O O O O Si O O Si O O O O O Si O O O O Si O Si O Si O O Si O O O Si O O O Si O Si Si Si Si Si O O O O O O O O O Si Si Si Si O Si O Si Hf O O O Hf Hf O O O O O O Hf Hf O O O O O O O O O O O O O O O Hf Hf O O Hf Hf O O Hf Hf O O O Hf O O Hf Hf Hf O Hf O O O O O Hf O O Hf Hf O Hf O O O O Hf Hf O O Hf Hf O Ta O B O O O O O Ta O O Ta Ta O O O O B O O O O O Ta Ta", "tags": "00010011011110000011101100110101000001010110010010111111110011111000000011221221212122212111122122222211211112222122112211212112221121111212111211111111111111111111111111", "positions_angstrom": [[3.497, 2.172, 6.51], [4.709, 10.22, 8.837], [0.591, 2.062, 8.872], [7.468, 2.584, 9.618], [2.102, 1.363, 6.52], [1.678, 7.81, 5.412], [0.812, 1.957, 10.453], [3.182, 0.794, 10.615], [9.574, 1.588, 8.528], [8.694, 0.481, 10.714], [6.849, 4.021, 10.008], [9.342, 5.179, 11.602], [5.566, 3.899, 11.007], [1.025, 2.388, 5.855], [9.637, 4.157, 6.603], [4.038, 8.484, 6.064], [7.383, 0.137, 8.479], [5.687, 0.768, 6.67], [4.471, 7.955, 11.259], [4.061, 4.404, 11.342], [10.244, 5.852, 10.418], [10.448, 8.305, 9.145], [4.588, 0.992, 9.831], [7.937, 4.776, 10.928], [1.365, 6.654, 7.793], [8.922, 6.267, 8.224], [6.948, 7.761, 12.835], [2.285, 7.797, 10.062], [2.509, 8.99, 6.17], [9.124, 9.135, 12.555], [2.26, 10.498, 5.645], [1.752, 1.794, 12.797], [4.19, 7.248, 8.441], [8.236, 1.189, 9.347], [9.948, 6.637, 5.877], [6.011, 10.142, 7.811], [7.526, 5.428, 6.183], [3.773, 7.175, 10.008], [5.747, 3.474, 6.585], [6.071, 8.964, 14.99], [4.978, 2.168, 7.124], [8.331, 7.635, 10.52], [2.989, 3.284, 10.922], [4.911, 2.234, 8.768], [9.001, 5.64, 6.732], [9.146, 6.385, 12.684], [5.216, 6.1, 6.545], [1.629, 1.094, 8.068], [2.223, 1.927, 11.243], [0.963, 3.523, 8.232], [3.801, 7.983, 12.758], [9.486, 7.029, 9.53], [5.865, 2.329, 16.909], [6.194, 7.477, 14.236], [8.4, 7.739, 12.155], [3.779, 5.618, 10.338], [3.709, 4.742, 12.876], [4.684, 7.077, 13.809], [6.573, 4.87, 8.638], [2.074, 9.091, 7.723], [7.001, 3.479, 16.699], [3.875, 9.46, 13.381], [9.596, 1.174, 13.099], [7.123, 0.377, 12.808], [8.651, 0.159, 12.282], [6.244, 4.941, 7.031], [4.938, 7.596, 7.073], [1.471, 7.997, 8.718], [6.199, 8.6, 7.345], [1.042, 6.544, 6.194], [1.518, 5.007, 5.91], [0.704, 3.779, 6.63], [9.846, 9.366, 20.36], [1.329, 4.099, 14.11], [6.359, 6.585, 22.773], [9.859, 4.062, 22.583], [6.562, 4.354, 20.466], [8.108, 5.47, 23.065], [8.104, 9.349, 24.519], [8.389, 0.335, 20.887], [6.359, 4.06, 22.581], [8.151, 5.333, 21.078], [2.858, 6.584, 22.774], [9.773, 4.208, 19.399], [4.608, 5.47, 23.065], [1.107, 0.222, 23.051], [8.111, 6.91, 24.585], [7.565, 2.64, 20.413], [9.858, 1.341, 22.765], [1.628, 8.161, 17.211], [6.821, 9.745, 18.922], [1.384, 2.742, 20.537], [4.662, 4.972, 20.934], [4.606, 9.35, 24.522], [4.608, 6.909, 24.588], [1.114, 5.459, 21.001], [6.355, 9.313, 22.569], [4.606, 4.096, 24.534], [9.858, 6.587, 22.763], [4.606, 1.654, 24.579], [9.858, 9.316, 22.567], [6.359, 8.059, 24.155], [6.935, 5.522, 16.921], [4.472, 7.758, 19.53], [2.858, 9.31, 22.568], [6.44, 7.728, 19.378], [9.808, 2.342, 20.41], [9.755, 1.891, 18.533], [3.462, 3.086, 19.093], [1.107, 5.47, 23.064], [9.858, 8.058, 24.15], [1.109, 4.096, 24.536], [1.108, 1.653, 24.582], [9.681, 9.586, 18.396], [2.858, 8.059, 24.156], [2.857, 1.337, 22.763], [8.5, 7.795, 20.245], [2.594, 1.155, 19.848], [9.858, 2.803, 24.163], [6.358, 2.803, 24.161], [4.344, 2.856, 16.586], [8.15, 9.442, 17.239], [8.107, 4.096, 24.537], [10.163, 2.291, 15.471], [2.856, 4.06, 22.58], [2.78, 5.645, 18.857], [8.64, 0.504, 16.073], [4.606, 0.221, 23.049], [1.103, 6.909, 24.585], [6.358, 1.337, 22.767], [10.096, 3.58, 17.47], [2.732, 4.355, 20.476], [8.108, 1.654, 24.583], [2.442, 7.675, 19.143], [0.135, 6.498, 18.411], [6.91, 5.709, 19.024], [0.839, 7.968, 20.363], [1.106, 9.349, 24.521], [9.882, 6.154, 20.222], [8.108, 0.224, 23.05], [7.026, 7.665, 17.487], [9.174, 5.291, 16.653], [6.452, 0.881, 20.075], [2.858, 2.803, 24.159], [2.398, 7.193, 12.917], [3.406, 4.314, 17.397], [9.904, 3.849, 12.359], [9.878, 0.917, 15.823], [3.263, 5.391, 15.718], [5.948, 1.855, 18.456], [5.045, 1.244, 13.298], [1.889, 1.293, 17.936], [0.488, 0.097, 15.904], [2.469, 5.62, 14.104], [9.256, 8.145, 16.106], [2.664, 9.726, 18.901], [1.934, 10.153, 17.066], [0.24, 2.655, 13.565], [5.024, 5.255, 17.457], [4.53, 0.743, 20.736], [0.922, 6.484, 15.024], [3.418, 10.339, 15.924], [5.951, 0.905, 12.326], [5.948, 0.992, 15.961], [0.825, 0.354, 20.77], [6.806, 6.319, 15.118], [5.734, 0.98, 10.984], [1.429, 4.037, 17.171], [4.904, 10.451, 14.73], [10.457, 6.856, 16.555]]}, "structure_after_r2SCAN": {"cell_angstrom": [10.5, 10.5, 30.0], "elements": "O O Si O Si O O O O O Si Si O O O O O O O Si O O Si O O O O O Si O O O O Si O Si O Si O O Si O O O Si O O O Si O Si Si Si Si Si O O O O O O O O O Si Si Si Si O Si O Si Hf O O O Hf Hf O O O O O O Hf Hf O O O O O O O O O O O O O O O Hf Hf O O Hf Hf O O Hf Hf O O O Hf O O Hf Hf Hf O Hf O O O O O Hf O O Hf Hf O Hf O O O O Hf Hf O O Hf Hf O Ta O B O O O O O Ta O O Ta Ta O O O O B O O O O O Ta Ta", "tags": "00010011011110000011101100110101000001010110010010111111110011111000000011221221212122212111122122222211211112222122112211212112221121111212111211111111111111111111111111", "positions_angstrom": [[3.497, 2.172, 6.51], [4.709, 10.22, 8.837], [0.591, 2.062, 8.872], [7.498, 2.604, 9.569], [2.102, 1.363, 6.52], [1.678, 7.81, 5.412], [0.848, 1.987, 10.45], [3.224, 0.844, 10.632], [9.574, 1.588, 8.528], [8.696, 0.56, 10.751], [6.898, 4.028, 9.991], [9.356, 5.253, 11.601], [5.615, 3.845, 10.961], [1.025, 2.388, 5.855], [9.637, 4.157, 6.603], [4.038, 8.484, 6.064], [7.383, 0.137, 8.479], [5.687, 0.768, 6.67], [4.565, 8.018, 11.197], [4.15, 4.413, 11.312], [10.259, 5.891, 10.404], [10.448, 8.305, 9.145], [4.615, 0.996, 9.824], [7.964, 4.805, 10.92], [1.365, 6.654, 7.793], [8.922, 6.267, 8.224], [6.995, 7.906, 12.776], [2.301, 7.794, 10.057], [2.509, 8.99, 6.17], [9.184, 9.24, 12.548], [2.26, 10.498, 5.645], [1.797, 1.836, 12.797], [4.19, 7.248, 8.441], [8.236, 1.189, 9.347], [9.948, 6.637, 5.877], [6.011, 10.142, 7.811], [7.526, 5.428, 6.183], [3.803, 7.204, 10.012], [5.747, 3.474, 6.585], [6.243, 9.084, 14.99], [4.978, 2.168, 7.124], [8.346, 7.697, 10.493], [2.998, 3.354, 10.95], [4.911, 2.234, 8.768], [9.001, 5.64, 6.732], [9.168, 6.484, 12.653], [5.216, 6.1, 6.545], [1.629, 1.094, 8.068], [2.258, 1.976, 11.244], [0.963, 3.523, 8.232], [3.995, 8.097, 12.735], [9.484, 7.046, 9.516], [6.342, 2.511, 16.774], [6.349, 7.623, 14.232], [8.453, 7.852, 12.119], [3.86, 5.65, 10.348], [3.971, 4.773, 12.861], [4.837, 7.164, 13.822], [6.573, 4.87, 8.638], [2.074, 9.091, 7.723], [7.44, 3.706, 16.612], [4.151, 9.578, 13.322], [9.642, 1.312, 13.141], [7.14, 0.464, 12.84], [8.701, 0.276, 12.331], [6.244, 4.941, 7.031], [4.938, 7.596, 7.073], [1.471, 7.997, 8.718], [6.199, 8.6, 7.345], [1.042, 6.544, 6.194], [1.518, 5.007, 5.91], [0.704, 3.779, 6.63], [10.409, 9.662, 20.354], [1.525, 4.249, 13.943], [6.909, 6.954, 22.753], [10.409, 4.431, 22.564], [7.08, 4.679, 20.474], [8.659, 5.838, 23.046], [8.655, 9.717, 24.499], [8.967, 0.7, 20.852], [6.909, 4.429, 22.562], [8.656, 5.692, 21.054], [3.409, 6.953, 22.755], [10.276, 4.48, 19.438], [5.158, 5.839, 23.045], [1.657, 0.591, 23.031], [8.662, 7.278, 24.566], [7.994, 2.949, 20.301], [10.408, 1.71, 22.745], [2.113, 8.396, 17.156], [7.435, 9.951, 18.974], [1.92, 3.036, 20.516], [5.191, 5.327, 20.916], [5.156, 9.718, 24.503], [5.159, 7.278, 24.568], [1.683, 5.785, 20.982], [6.906, 9.682, 22.55], [5.157, 4.464, 24.514], [10.409, 6.956, 22.744], [5.156, 2.023, 24.56], [10.409, 9.684, 22.548], [6.909, 8.428, 24.136], [7.395, 5.753, 16.862], [4.97, 8.044, 19.439], [3.409, 9.679, 22.549], [6.936, 7.961, 19.326], [10.353, 2.614, 20.423], [10.248, 2.157, 18.552], [4.027, 3.34, 19.106], [1.657, 5.839, 23.044], [10.409, 8.426, 24.13], [1.659, 4.465, 24.516], [1.658, 2.022, 24.562], [10.381, 9.881, 18.356], [3.409, 8.428, 24.136], [3.408, 1.705, 22.744], [9.075, 8.094, 20.146], [3.128, 1.438, 19.814], [10.408, 3.172, 24.143], [6.908, 3.171, 24.142], [4.811, 3.062, 16.588], [8.739, 9.652, 17.328], [8.657, 4.464, 24.518], [10.41, 2.569, 15.484], [3.407, 4.429, 22.56], [3.301, 5.889, 18.808], [9.008, 0.737, 16.164], [5.157, 0.589, 23.03], [1.654, 7.277, 24.566], [6.908, 1.706, 22.747], [10.543, 3.852, 17.508], [3.272, 4.65, 20.454], [8.658, 2.022, 24.564], [2.936, 7.93, 19.083], [0.694, 6.73, 18.418], [7.376, 5.949, 18.96], [1.366, 8.258, 20.344], [1.657, 9.717, 24.502], [10.426, 6.438, 20.223], [8.658, 0.592, 23.03], [7.516, 7.918, 17.443], [9.608, 5.571, 16.705], [6.992, 1.159, 19.997], [3.408, 3.171, 24.14], [2.601, 7.284, 12.877], [3.887, 4.53, 17.364], [9.955, 3.958, 12.368], [10.226, 1.198, 15.87], [3.591, 5.429, 15.643], [6.505, 1.889, 18.261], [5.093, 1.449, 13.188], [2.389, 1.575, 17.936], [0.877, 0.449, 15.909], [2.764, 5.705, 14.045], [9.752, 8.4, 16.104], [3.113, 9.984, 18.871], [2.305, 10.428, 17.081], [0.351, 2.802, 13.554], [5.471, 5.523, 17.347], [5.088, 1.056, 20.698], [1.288, 6.603, 15.04], [3.769, 10.58, 15.899], [5.992, 1.009, 12.268], [6.334, 1.266, 15.698], [1.356, 0.673, 20.761], [7.092, 6.508, 15.068], [5.807, 0.962, 10.925], [1.877, 4.232, 17.237], [5.198, 10.644, 14.65], [10.936, 7.106, 16.574]]}, "run_times": ["melt and quench of 2 cells with the learned potential PET-MAD, 64 runs (170 atoms): 2,229 to 7,857 s each on 4 vCPUs (AMD EPYC, Intel Xeon).", "r²SCAN relaxation, 128 runs (170 atoms): 117 to 1,176 s each on 16 vCPUs (AMD EPYC, Intel Xeon).", "HSE06 single point, 4 runs (170 atoms): 427 to 1,407 s each on 16 vCPUs (AMD EPYC, Intel Xeon)."]}